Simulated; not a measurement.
{"formula": "ThGeS", "space_group": "I4/mmm", "property": "band gap", "method": {"name": "HSE06, without phonons or spin–orbit coupling, but for the values that name the coupling", "program": "dft", "known_error": "In our tests HSE06 closed several narrow gaps, of up to 0.3 eV, and an optical one of 0.75 eV. A zero can also be false where the real crystal has a lower symmetry."}, "notes": ["The calculation keeps the crystal's symmetry, so it could miss a gap that needs orbitals or charges to order, or atoms to pair."], "caution": "The crystal's structure or ground state is in some doubt; see the notes after the results.", "structure": {"cell": {"a": 3.967, "c": 17.165}, "sites": [["Th", "4e", 0, 0, 0.1391], ["Ge", "4c", 0, 0.5, 0], ["S", "4e", 0, 0, 0.3122]], "relaxed_in": "r²SCAN", "starting_structure": "a measured one from the Crystallography Open Database"}, "values": {"band_gap_eV": 0.0, "band_gap_with_spin_orbit_eV": 0.0}, "ground_state": {"method": "r²SCAN", "program": "dft", "energy_above_hull_meV_per_atom": 0, "band_gap_eV": 0.0, "band_gap_with_spin_orbit_eV": 0.0, "magnetic_order": "none"}, "notes_on_the_results": {"notes": ["When HSE06 is made self-consistent with spin–orbit coupling, there is still no gap.", "The remaining notes are on the crystal's structure and ground state.", "Learned potentials relaxed some other structures of this formula and put them higher, and DFT didn't calculate them, so one may still be lower."]}, "run_times": {"this_property": ["HSE06 single point with band energies (6 atoms, 147 k-points, bands at 7 k-points): 1.7 min on 16 vCPUs (AMD EPYC).", "r²SCAN+SOC single point with band energies (6 atoms, 243 k-points, with a search for the band edges over many further k-points): 14 s on 16 vCPUs (AMD EPYC).", "HSE06+SOC single point with band energies (6 atoms, 147 k-points, bands at 3 k-points): 5.2 min on 16 vCPUs (AMD EPYC).", "Together these used 1.9 vCPU-hours."]}}